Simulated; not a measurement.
{"series": "Cd through sheets with O in place of one chalcogen of the upper face", "what_changes": "the sheet", "about": "These values are gathered from the members' own records, and the series may have further members that aren't given here. A pair of members is compared in the methods that have both. The methods disagree on it if two put it in opposite orders, each by more than any stated margin, and it's otherwise too close to tell if one is within that margin. Signs are counted likewise. A percentage is null where the mean size is within the margin. Agreement between methods doesn't show that they're right.", "quantities": [{"quantity": "the barrier for one neutral atom to pass through, from where it lands on the upper face (0 where it falls into the opening; a low one can hide a deep trap, as it leaves out the energy to get away), in eV", "methods_and_checks": ["Plane-wave PAW DFT in our DFT code, on a neutral, free-standing sheet. r²SCAN+rVV10 (in TaS₂ and NbS₂, rev-vdW-DF2) relaxed the minima and paths, which the learned potential PET-MAD-S 1.6 proposed, and the other functionals are single points at its structures. The barriers are unchecked, as we found no measured one for a metal's passage through a known opening. Against related measurements, mostly on supported sheets or bulk crystals, r²SCAN+rVV10 missed two of our marks. Taking a top under the free atom's energy plus 0.3 eV as passable, it gave 4 of 5 reported outcomes (3 of them inferred with DFT's help), but not the only one that was blocked, Au at bilayer silica. For K on graphene it gave a binding 46% (0.46 eV) stronger, and a height just over 7% lower, than those on graphite, against marks of 25% and 7%. It met our marks on 6 bond lengths in graphene's holes (1.2% off on average; 4 are EXAFS fits of N-doped carbon powders) and on adatoms' sites and magnetism (5 of 6 right, but not Co's site). The search can miss a lower path or minimum. A second one, with other random starts and twice the effort, moved 5 of 58 random cases' barriers by over 0.1 eV: one down by 0.4 eV (53%), and four up by 8 to 14%. Another learned potential led DFT to a barrier over 0.1 eV lower in 2 of 27 (by 4 to 5%), and to such a deeper minimum in 1 of 28 (by 7% of its binding). Cells about twice as large moved 10 barriers by 0.05 eV on average (1.5% of their mean, but 45% of the smallest), and their binding energies by up to 7%, though the cases that depend most on the k-mesh weren't among them. In 4 cases VASP, on the same structures, differed by up to 0.02 eV in the barrier (at most 8%) and up to 0.13 eV in the binding energy (29% of that one)."], "members": [{"member": "monolayer 1H-MoSe₂", "r²SCAN+rVV10": 4.96, "HSE06+rVV10": 4.45, "rev-vdW-DF2": 5.26, "RPBE": 5.58}, {"member": "monolayer 1H-MoTe₂", "r²SCAN+rVV10": 3.12, "HSE06+rVV10": 2.74, "rev-vdW-DF2": 3.33, "RPBE": 3.36}, {"member": "monolayer 1H-TaS₂", "rev-vdW-DF2": 3.97, "r²SCAN+rVV10": 3.92, "RPBE": 3.81}, {"member": "monolayer 1H-WSe₂", "r²SCAN+rVV10": 5.71, "HSE06+rVV10": 5.53, "rev-vdW-DF2": 6.06, "RPBE": 6.26}, {"member": "monolayer 1H-WS₂", "r²SCAN+rVV10": 8.34, "HSE06+rVV10": 8.05, "rev-vdW-DF2": 8.67, "RPBE": 9.25}], "agreement": {"margin": 0.1, "all methods": {"on_each_member's_sign": {"agree": 5, "disagree": 0}, "on_each_pair's_order": {"agree": 10, "disagree": 0}}, "rev-vdW-DF2 against r²SCAN+rVV10": {"on_each_member's_sign": {"agree": 5, "disagree": 0}, "on_each_pair's_order": {"agree": 10, "disagree": 0}, "mean_difference": 0.248, "mean_absolute_difference_as_percent_of_the_mean_size": 4.8, "mean_absolute_difference_in_changes_between_members_as_percent_of_their_mean_size": 5.9}, "RPBE against r²SCAN+rVV10": {"on_each_member's_sign": {"agree": 5, "disagree": 0}, "on_each_pair's_order": {"agree": 10, "disagree": 0}, "mean_difference": 0.442, "mean_absolute_difference_as_percent_of_the_mean_size": 9.3, "mean_absolute_difference_in_changes_between_members_as_percent_of_their_mean_size": 19.8}, "HSE06+rVV10 against r²SCAN+rVV10": {"on_each_member's_sign": {"agree": 4, "disagree": 0}, "on_each_pair's_order": {"agree": 6, "disagree": 0}, "mean_difference": -0.34, "mean_absolute_difference_as_percent_of_the_mean_size": 6.1, "mean_absolute_difference_in_changes_between_members_as_percent_of_their_mean_size": 6.6}}}, {"quantity": "the atom's binding energy in the deepest minimum that was found at the opening with the sheet's atoms in their places, from the free atom (positive where it binds), in eV", "methods_and_checks": ["Plane-wave PAW DFT in our DFT code, on a neutral, free-standing sheet. r²SCAN+rVV10 (in TaS₂ and NbS₂, rev-vdW-DF2) relaxed the minima and paths, which the learned potential PET-MAD-S 1.6 proposed, and the other functionals are single points at its structures. The barriers are unchecked, as we found no measured one for a metal's passage through a known opening. Against related measurements, mostly on supported sheets or bulk crystals, r²SCAN+rVV10 missed two of our marks. Taking a top under the free atom's energy plus 0.3 eV as passable, it gave 4 of 5 reported outcomes (3 of them inferred with DFT's help), but not the only one that was blocked, Au at bilayer silica. For K on graphene it gave a binding 46% (0.46 eV) stronger, and a height just over 7% lower, than those on graphite, against marks of 25% and 7%. It met our marks on 6 bond lengths in graphene's holes (1.2% off on average; 4 are EXAFS fits of N-doped carbon powders) and on adatoms' sites and magnetism (5 of 6 right, but not Co's site). The search can miss a lower path or minimum. A second one, with other random starts and twice the effort, moved 5 of 58 random cases' barriers by over 0.1 eV: one down by 0.4 eV (53%), and four up by 8 to 14%. Another learned potential led DFT to a barrier over 0.1 eV lower in 2 of 27 (by 4 to 5%), and to such a deeper minimum in 1 of 28 (by 7% of its binding). Cells about twice as large moved 10 barriers by 0.05 eV on average (1.5% of their mean, but 45% of the smallest), and their binding energies by up to 7%, though the cases that depend most on the k-mesh weren't among them. In 4 cases VASP, on the same structures, differed by up to 0.02 eV in the barrier (at most 8%) and up to 0.13 eV in the binding energy (29% of that one)."], "members": [{"member": "monolayer 1H-MoSe₂", "r²SCAN+rVV10": 0.52, "HSE06+rVV10": 0.49, "rev-vdW-DF2": 0.35, "RPBE": -0.21}, {"member": "monolayer 1H-MoTe₂", "r²SCAN+rVV10": 0.62, "HSE06+rVV10": 0.61, "rev-vdW-DF2": 0.41, "RPBE": -0.16}, {"member": "monolayer 1H-TaS₂", "rev-vdW-DF2": 0.49, "r²SCAN+rVV10": 0.73, "RPBE": 0.02}, {"member": "monolayer 1H-WSe₂", "r²SCAN+rVV10": 0.45, "HSE06+rVV10": 0.43, "rev-vdW-DF2": 0.3, "RPBE": -0.23}, {"member": "monolayer 1H-WS₂", "r²SCAN+rVV10": 0.38, "HSE06+rVV10": 0.35, "rev-vdW-DF2": 0.27, "RPBE": -0.23}], "agreement": {"margin": 0.1, "all methods": {"on_each_member's_sign": {"agree": 0, "disagree": 4, "too_close_to_tell": 1}, "on_each_pair's_order": {"agree": 3, "disagree": 0, "too_close_to_tell": 7}}, "rev-vdW-DF2 against r²SCAN+rVV10": {"on_each_member's_sign": {"agree": 5, "disagree": 0}, "on_each_pair's_order": {"agree": 5, "disagree": 0, "too_close_to_tell": 5}, "mean_difference": -0.176, "mean_absolute_difference_as_percent_of_the_mean_size": 32.6, "mean_absolute_difference_in_changes_between_members_as_percent_of_their_mean_size": 36.8}, "RPBE against r²SCAN+rVV10": {"on_each_member's_sign": {"agree": 0, "disagree": 4, "too_close_to_tell": 1}, "on_each_pair's_order": {"agree": 4, "disagree": 0, "too_close_to_tell": 6}, "mean_difference": -0.702, "mean_absolute_difference_as_percent_of_the_mean_size": 130.0, "mean_absolute_difference_in_changes_between_members_as_percent_of_their_mean_size": 44.8}, "HSE06+rVV10 against r²SCAN+rVV10": {"on_each_member's_sign": {"agree": 4, "disagree": 0}, "on_each_pair's_order": {"agree": 3, "disagree": 0, "too_close_to_tell": 3}, "mean_difference": -0.0225, "mean_absolute_difference_as_percent_of_the_mean_size": 4.6, "mean_absolute_difference_in_changes_between_members_as_percent_of_their_mean_size": 8.9}}}]}